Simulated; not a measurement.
{"formula": "K2BaNpTe4", "space_group": "P2/m", "property": "refractive index and optical absorption", "method": {"name": "r²SCAN+rVV10 by independent particles, moved to HSE06's gap, without excitons, local fields, phonons or spin–orbit coupling", "program": "dft", "known_error": "We have no test on magnets, and in our tests on 54 other crystals with direct gaps over 1.2 eV, it missed the refractive index measured below the gap by 3% on average."}, "notes": ["Spin–orbit coupling, which is left out, splits a partly filled f shell, and may change the gap and this spectrum markedly.", "The onsets share the error of HSE06's gap. We have no test on such magnets, and in our tests on four magnetic dioxides of actinides HSE06 missed the measured gap by 0.3 eV on average.", "The remaining notes are on the crystal's structure and ground state.", "A partly filled 5f shell has several states in r²SCAN, and a calculation can end in one that is up to 0.1 eV per atom above the lowest, with another gap and another ranking of the magnetic orders.", "The ground state's moments on neptunium are the spins alone, without the orbital moments that spin–orbit coupling brings. The real moments on neptunium, and their order, may be quite different, or they may vanish.", "r²SCAN+rVV10 can choose the wrong magnetic order, or give one to a crystal that really has none."], "caution": "Some of these results are doubtful; see the notes after them.", "structure": {"cell": {"a": 8.407, "b": 4.682, "c": 8.406, "beta": 108.12}, "sites": [["K", "1a", 0, 0, 0], ["K", "1e", 0.5, 0.5, 0], ["Ba", "1f", 0, 0.5, 0.5], ["Np", "1g", 0.5, 0, 0.5], ["Te", "2m", 0.2749, 0, 0.722], ["Te", "2n", 0.2866, 0.5, 0.2876]], "relaxed_in": "r²SCAN+rVV10", "starting_structure": "a calculated one from the Alexandria database"}, "values": {"refractive_index_at_long_wavelengths": 2.5, "electronic_permittivity": 6.25, "refractive_index_at_589_nm": 2.62, "refractive_index_at_589_nm_by_polarisation": {"at 9° from a": 2.26, "nearly perpendicular to the ab plane": 2.5, "along b": 3.07}, "birefringence_at_long_wavelengths": 0.302, "birefringence_at_589_nm": 0.818, "abbe_number": null, "onset_of_direct_absorption_at_1_per_μm_eV": 1.41, "onset_above_band_gap_eV": 0.4, "onset_of_direct_absorption_at_10_per_μm_eV": 1.7, "direct_absorption_at_589_nm_per_μm": 13, "efficiency_of_an_ideal_solar_cell_0.5_μm_thick_by_direct_absorption_percent": 21.3}, "ground_state": {"method": "r²SCAN+rVV10", "program": "dft", "energy_above_hull_meV_per_atom": 46, "magnetic_order": "antiferromagnetic"}, "notes_on_the_results": {"notes": ["Every transition is moved up by 0.70 eV, which makes the least direct gap 1.31 eV, as in HSE06. The band gap in HSE06 is 1.01 eV, and without phonons nothing is absorbed between the two.", "The transition across r²SCAN+rVV10's least direct gap is forbidden or nearly so: its Kane energy 2|p|²/m is under 0.01 eV. The first transition at that point whose mean Kane energy is 1 eV or more lies 1.73 eV higher.", "Some polarisation reaches 1 per μm at 1.39 eV, and at 1.57 eV all of them do, a spread of 0.18 eV. The first polarisation lies along a and the last at 37° from c, 70° apart.", "Up to 8 eV, the mean ε₂, smoothed by 0.1 eV, has peaks of 3.1 at 2.2 eV, 5.5 at 4.2 eV and 7.5 at 6.7 eV.", "Light of 589 nm lies above the direct gap, so the index there is the real part of a complex one, which we haven't tested and which can change fast with the wavelength. The mean index doesn't rise from 656 nm to 486, where it is 2.69 and 2.38, so it has no Abbe number.", "Sunlight (AM1.5G) offers 47.7 mA/cm² above the band gap of 1.01 eV, of which a film 500 nm thick on a mirror, with no reflection at its front, absorbs 32.7 by direct transitions. With only the radiative loss of a perfect absorber with that gap, a film's efficiency would be 21.3%. With so indirect a gap a real film also absorbs with a phonon's help, as silicon does, and could be far more efficient. That is as uncertain as the absorption near the edge.", "The shift exceeds the gap that it corrects, so the strength of the absorption near the edge is uncertain. Where that absorption is strong, the index is uncertain too, even at long wavelengths. In a magnet one shift for all transitions is crude, and those within an ion's own shell, which colour many such crystals, are missing. With Np, spin–orbit coupling could lower the edge by anything from almost nothing to about 1.2 eV, and no value from this spectrum is corrected for that. If p, d or f levels of Np and Te form a band edge, spin–orbit coupling mixes them, which can brighten a weak or forbidden transition, though not one that parity forbids, and can shrink the spread between polarisations. r²SCAN+rVV10 misplaces the f levels of Np, so the transitions from or to them are unreliable.", "The remaining notes are on the crystal's structure and ground state.", "In r²SCAN+rVV10, a gap as narrow as this crystal's is often half the real one, or less."]}, "run_times": {"this_property": ["HSE06 single point with band energies, 2 runs (16 atoms, 18 k-points, bands at 9 k-points, spin-polarised): 23 to 35 min each on 32 vCPUs (Intel Xeon).", "PBEsol+U single point, with its SCF unconverged (16 atoms, 6 k-points, spin-polarised): 2.0 min on 4 vCPUs (Intel Xeon).", "PBEsol+U single point, 2 runs (16 atoms, 6 k-points, spin-polarised): 23 s to 6.9 min each on 4 vCPUs (Intel Xeon).", "PBEsol+U search for the lowest filling of the orbitals (16 atoms, 6 k-points, spin-polarised, light settings): 90 s on 4 vCPUs (Intel Xeon).", "r²SCAN+rVV10 single point with independent-particle optics, 2 runs (16 atoms, 70 k-points, spin-polarised): 2.0 min (1 k-point for the optics, 63 empty bands) and 46 min (139 empty bands, k·p interpolation between the k-points) on 16 vCPUs.", "Together these used 44 vCPU-hours."]}}